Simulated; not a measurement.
{"material": "amorphous SiO₂/largely crystalline HfO₂ with an oxide layer of 75% Al and 25% Sc", "family": "dipole layers between amorphous silica and largely crystalline hafnia", "design": {"dopant": "Sc", "codopant": "Al", "share": 75}, "added_cations_1e14_per_cm2": {"Al": 5.44, "Sc": 1.81}, "method": "Learned potentials made this structure. NEP89 quenched the two films, and PET-MAD relaxed them, and then, with every mass set to 25 u, melted the middle of the stack at 5000 K, held it at 3200 K for 4.5 ps, cooled it to 1400 K in 9 ps and then to 100 K, and relaxed it. r²SCAN at 500 eV (PAW, Γ point, dipole correction) then relaxed it for up to 12 steps, towards 0.12 eV/Å. Atoms tagged 0 stayed where the potentials put them, and those tagged 2 moved as one body. The undoped stacks' and crystalline oxides' values were calculated beforehand in the DFT code, with the same PAW files. A threshold shift is the vacuum step of a blank, which is the same stack with a layer of HfO₂, less this stack's.", "check_against_measurements": "This method missed its check: for six elements, differences between mean shifts were 0.32 V off, where 0.25 was allowed and predicting no change gives 0.44. That supports a large change's direction, and not its size. The other quantities are unchecked. Measured with Al alone, in other stacks: +40 mV for each 10¹⁴/cm² (Suarez-Segovia et al., IEEE Electron Device Letters), and +0.12 V for 0.56 nm of its oxide (Zheng et al., IEEE Transactions on Electron Devices, 2022). Measured with Sc alone, in other stacks: −0.05 V for a whole film of its oxide, with fixed charge taken out (Adachi et al., ECS Transactions 11(4), 157, 2007).", "limits": "There is no silicon channel, gate metal or fixed charge, and the layer was put at the interface by hand. The potentials have no explicit long-range electrostatics. PET-MAD's energies favour large dipoles more than r²SCAN's do, so it probably exaggerates differences between layers. The slab's free faces can set its gap. The melt's height is fixed by an assumed volume for each oxide, which the added thickness mostly repeats.", "note": "This is one small glass. Its step scatters from glass to glass by 0.6 to 1.2 V, depending on the layer, so only the mean of many is a prediction. A state's shares are as the DFT code divides it among the atoms, and another division would give other shares.", "zero_of_the_shifts": "The blank only adds HfO₂ to HfO₂, which should shift nothing, yet its vacuum step lies 0.26 ± 0.05 V from that of the stack with no layer, for an unknown cause. So the zero of these shifts is unsure by about that much, and those from the blank were mostly more negative than the measured ones.", "threshold_shift_of_all_cells_V": {"mean": 0.098, "standard_error": 0.076, "cells": 128, "mean_from_the_stack_with_no_layer": 0.363}, "r2SCAN": {"vacuum_step_hafnia_less_silica_eV": -2.917, "slab_gap_eV": 3.694, "highest_filled_state_shares": {"O": 0.95, "Si": 0.02, "Hf": 0.01, "Al": 0.01, "Sc": 0.01}, "lowest_empty_state_shares": {"O": 0.4, "Si": 0.0, "Hf": 0.6, "Al": 0.0, "Sc": 0.0}, "threshold_shift_V": 0.972, "largest_force_left_eV_per_angstrom": 0.075, "dopants": {"Al": {"effective_coordination_number": 4.01, "oxygen_bond_angstrom": 1.786, "share_of_its_oxygens_on_Si": 0.71, "share_of_its_oxygens_on_Hf": 0.33}, "Sc": {"effective_coordination_number": 4.72, "oxygen_bond_angstrom": 2.047, "share_of_its_oxygens_on_Si": 0.44, "share_of_its_oxygens_on_Hf": 0.56}}, "Si_O_Si_bridges": 38, "oxygens_on_one_Si": 20, "O_O_bonds": 0}, "structure_from_the_learned_potentials": {"cell_angstrom": [10.5, 10.5, 29.0], "elements": "O O O O O Si Si O Si Si Si Si O O O O O O Si O O O Si O Si Si O Si Si O O O O O O Si O O O O Si O O O O Si Si Si O O O Si Si Si O O O O O O O Si O O O Si O O Si Si O O Hf Hf O Hf Hf O Hf O O O O O Hf O O O O Hf O O Hf Hf Hf Hf Hf O Hf O O Hf Hf O O O O O O O O Hf O O Hf O Hf O O O O O Hf O O Hf O O O O O Hf O O O O Hf O Hf O O O Hf O O O O O O Al O O O Sc O Al Sc O Al Al O Al O Al", "tags": "11100010101011010011110001001100010111001110101101010011110111000111000021212112221112111112212111112221211122222222222121111112212221112112122211111111111111111111", "positions_angstrom": [[6.943, 0.703, 9.418], [1.134, 7.951, 9.818], [5.706, 8.966, 12.677], [3.056, 2.138, 5.528], [9.836, 2.84, 7.82], [6.588, 8.017, 8.777], [6.431, 7.648, 13.357], [6.633, 6.939, 7.573], [2.717, 8.256, 9.586], [5.746, 5.693, 7.085], [4.332, 5.208, 13.224], [9.728, 3.36, 6.266], [8.804, 10.257, 10.859], [3.618, 10.195, 13.325], [7.892, 8.933, 8.622], [1.624, 1.1, 12.1], [4.562, 0.267, 6.695], [6.863, 2.815, 7.76], [7.756, 6.44, 11.039], [1.336, 3.629, 12.075], [5.291, 6.514, 13.334], [6.558, 7.191, 10.169], [1.737, 2.535, 6.361], [1.404, 1.349, 7.437], [3.181, 6.99, 6.94], [0.202, 6.608, 10.016], [0.522, 5.616, 8.769], [4.098, 9.515, 7.561], [9.724, 0.496, 14.946], [3.491, 8.55, 11.032], [2.936, 9.624, 8.713], [5.341, 8.984, 8.45], [10.031, 4.957, 6.391], [9.669, 2.25, 12.008], [1.696, 6.51, 6.539], [0.674, 2.247, 11.473], [4.694, 9.353, 15.802], [0.712, 1.16, 14.723], [3.284, 7.019, 8.575], [5.412, 4.876, 8.446], [4.373, 9.563, 11.962], [0.634, 1.934, 9.867], [7.554, 4.875, 11.36], [1.871, 3.975, 7.13], [3.006, 5.62, 12.35], [6.883, 3.196, 6.166], [10.493, 5.766, 15.358], [1.456, 5.186, 12.501], [3.531, 8.483, 6.439], [9.563, 7.172, 15.568], [0.426, 2.668, 5.405], [3.56, 8.45, 16.522], [5.512, 3.273, 8.56], [0.095, 1.511, 8.393], [9.102, 6.798, 10.171], [7.724, 7.238, 12.465], [0.622, 6.015, 11.431], [9.709, 4.407, 15.64], [6.562, 4.777, 6.036], [4.873, 0.33, 11.076], [8.794, 0.21, 13.706], [8.322, 10.312, 9.333], [9.449, 0.382, 8.295], [4.343, 6.039, 6.36], [8.344, 2.953, 5.558], [6.043, 1.327, 10.594], [5.444, 2.734, 10.066], [3.886, 7.044, 17.273], [0.892, 5.282, 7.231], [4.426, 1.811, 6.318], [4.299, 2.592, 7.742], [5.72, 2.302, 5.47], [7.391, 1.716, 23.165], [0.273, 2.777, 19.562], [2.138, 0.572, 23.584], [0.334, 7.815, 19.606], [3.89, 1.723, 23.164], [7.366, 0.924, 18.017], [9.199, 10.485, 18.031], [2.135, 5.826, 23.592], [0.387, 2.976, 21.586], [9.138, 8.266, 23.533], [5.67, 9.295, 19.571], [5.608, 6.713, 19.434], [3.879, 2.824, 19.495], [5.642, 0.572, 23.587], [1.018, 6.373, 16.568], [3.959, 4.262, 17.985], [5.792, 4.135, 16.169], [7.505, 2.558, 19.537], [5.55, 1.548, 19.605], [0.385, 5.501, 21.777], [3.885, 6.976, 23.162], [2.092, 0.206, 18.49], [9.138, 9.634, 22.055], [5.975, 5.036, 17.984], [7.487, 7.789, 19.27], [5.175, 3.978, 12.634], [7.231, 2.738, 15.829], [9.196, 6.78, 19.436], [9.135, 5.824, 23.595], [0.387, 1.719, 23.165], [5.639, 9.637, 22.059], [5.729, 4.044, 19.861], [5.637, 5.828, 23.591], [2.111, 9.334, 19.992], [9.234, 1.424, 19.55], [2.125, 1.605, 19.856], [7.39, 0.251, 21.767], [5.637, 3.014, 23.539], [9.138, 3.011, 23.547], [2.137, 9.64, 22.056], [2.134, 8.267, 23.528], [0.387, 8.227, 21.575], [7.388, 6.973, 23.164], [0.387, 0.254, 21.769], [9.137, 4.383, 22.072], [7.397, 2.974, 21.586], [5.634, 8.268, 23.534], [7.229, 6.532, 17.468], [3.888, 8.228, 21.576], [2.054, 3.721, 16.343], [2.042, 5.098, 17.906], [2.163, 4.132, 19.87], [3.729, 1.387, 17.872], [5.486, 0.257, 18.079], [2.093, 6.788, 19.256], [7.392, 8.223, 21.577], [3.887, 5.5, 21.779], [0.479, 8.995, 17.975], [3.891, 0.254, 21.771], [5.638, 4.388, 22.069], [2.139, 3.013, 23.539], [7.909, 8.877, 17.534], [9.092, 3.891, 20.061], [5.814, 1.25, 15.799], [0.386, 6.975, 23.161], [7.472, 3.616, 17.855], [3.946, 7.83, 19.41], [9.136, 0.567, 23.585], [3.633, 9.352, 17.982], [7.39, 5.5, 21.778], [2.135, 4.386, 22.068], [3.889, 2.976, 21.582], [0.331, 4.03, 18.048], [0.506, 1.247, 17.793], [7.476, 3.257, 14.032], [9.035, 1.576, 16.024], [0.795, 5.638, 13.954], [8.599, 0.922, 12.133], [6.997, 1.808, 11.853], [3.695, 4.84, 14.648], [6.928, 7.948, 14.849], [0.306, 2.869, 16.289], [9.109, 9.334, 19.82], [0.474, 8.262, 16.293], [3.919, 3.361, 15.786], [3.379, 1.606, 14.812], [7.889, 7.613, 16.206], [4.596, 0.317, 14.836], [2.13, 8.716, 15.835], [2.198, 0.934, 13.684], [9.904, 9.71, 15.926], [6.87, 3.644, 12.423]]}, "structure_after_r2SCAN": {"cell_angstrom": [10.5, 10.5, 29.0], "elements": "O O O O O Si Si O Si Si Si Si O O O O O O Si O O O Si O Si Si O Si Si O O O O O O Si O O O O Si O O O O Si Si Si O O O Si Si Si O O O O O O O Si O O O Si O O Si Si O O Hf Hf O Hf Hf O Hf O O O O O Hf O O O O Hf O O Hf Hf Hf Hf Hf O Hf O O Hf Hf O O O O O O O O Hf O O Hf O Hf O O O O O Hf O O Hf O O O O O Hf O O O O Hf O Hf O O O Hf O O O O O O Al O O O Sc O Al Sc O Al Al O Al O Al", "tags": "11100010101011010011110001001100010111001110101101010011110111000111000021212112221112111112212111112221211122222222222121111112212221112112122211111111111111111111", "positions_angstrom": [[6.944, 0.686, 9.374], [1.182, 7.921, 9.9], [5.862, 8.906, 12.686], [3.056, 2.138, 5.528], [9.836, 2.84, 7.82], [6.588, 8.017, 8.777], [6.531, 7.521, 13.295], [6.633, 6.939, 7.573], [2.746, 8.24, 9.575], [5.746, 5.693, 7.085], [4.387, 5.158, 13.18], [9.728, 3.36, 6.266], [8.824, 10.215, 10.817], [3.677, 9.87, 13.279], [7.892, 8.933, 8.622], [1.816, 0.935, 11.986], [4.562, 0.267, 6.695], [6.863, 2.815, 7.76], [7.783, 6.387, 10.971], [1.485, 3.473, 11.942], [5.336, 6.461, 13.124], [6.577, 7.194, 10.173], [1.737, 2.535, 6.361], [1.404, 1.349, 7.437], [3.181, 6.99, 6.94], [0.24, 6.577, 10.03], [0.522, 5.616, 8.769], [4.098, 9.515, 7.561], [9.836, 0.069, 14.798], [3.632, 8.442, 10.963], [2.936, 9.624, 8.713], [5.341, 8.984, 8.45], [10.031, 4.957, 6.391], [9.861, 2.047, 12.143], [1.696, 6.51, 6.539], [0.802, 2.074, 11.456], [4.856, 9.184, 15.808], [0.845, 0.705, 14.579], [3.284, 7.019, 8.575], [5.412, 4.876, 8.446], [4.508, 9.419, 11.91], [0.635, 1.864, 9.864], [7.504, 4.821, 11.236], [1.871, 3.975, 7.13], [3.09, 5.471, 12.244], [6.883, 3.196, 6.166], [10.611, 5.306, 15.266], [1.547, 5.012, 12.387], [3.531, 8.483, 6.439], [9.681, 6.702, 15.445], [0.426, 2.668, 5.405], [3.822, 8.033, 16.381], [5.512, 3.273, 8.56], [0.095, 1.511, 8.393], [9.14, 6.769, 10.154], [7.828, 7.12, 12.429], [0.652, 5.897, 11.416], [9.87, 3.92, 15.528], [6.562, 4.777, 6.036], [4.964, 0.266, 11.125], [8.836, -0.08, 13.592], [8.328, 10.306, 9.306], [9.449, 0.382, 8.295], [4.343, 6.039, 6.36], [8.344, 2.953, 5.558], [6.082, 1.295, 10.572], [5.455, 2.702, 10.071], [4.319, 6.638, 17.06], [0.892, 5.282, 7.231], [4.426, 1.811, 6.318], [4.299, 2.592, 7.742], [5.72, 2.302, 5.47], [7.55, 1.036, 22.972], [0.418, 2.148, 19.36], [2.297, -0.108, 23.392], [0.542, 7.248, 19.384], [4.05, 1.043, 22.972], [7.46, 0.31, 17.816], [9.332, 9.931, 17.827], [2.294, 5.146, 23.4], [0.547, 2.296, 21.393], [9.297, 7.586, 23.341], [5.822, 8.671, 19.486], [5.822, 6.092, 19.299], [4.042, 2.238, 19.284], [5.802, -0.108, 23.395], [1.125, 5.897, 16.49], [4.118, 3.723, 17.771], [5.978, 3.821, 15.918], [7.627, 1.956, 19.318], [5.699, 0.935, 19.508], [0.545, 4.821, 21.585], [4.045, 6.296, 22.97], [2.235, -0.362, 18.325], [9.298, 8.954, 21.863], [6.122, 4.506, 17.804], [7.731, 7.158, 19.123], [5.244, 3.834, 12.804], [7.46, 2.46, 15.521], [9.424, 6.161, 19.258], [9.295, 5.144, 23.402], [0.547, 1.039, 22.973], [5.799, 8.957, 21.867], [5.863, 3.424, 19.678], [5.797, 5.148, 23.399], [2.197, 8.733, 19.813], [9.358, 0.814, 19.341], [2.274, 1.005, 19.698], [7.55, -0.429, 21.574], [5.797, 2.334, 23.347], [9.298, 2.331, 23.355], [2.296, 8.96, 21.863], [2.294, 7.587, 23.336], [0.546, 7.547, 21.383], [7.548, 6.293, 22.972], [0.546, -0.426, 21.577], [9.297, 3.703, 21.88], [7.557, 2.294, 21.394], [5.794, 7.588, 23.342], [7.438, 5.964, 17.307], [4.048, 7.548, 21.383], [2.216, 3.314, 16.063], [2.18, 4.508, 17.728], [2.331, 3.52, 19.679], [3.905, 0.792, 17.739], [5.621, -0.387, 18.036], [2.314, 6.212, 19.02], [7.552, 7.543, 21.385], [4.046, 4.82, 21.586], [0.61, 8.477, 17.781], [4.051, -0.426, 21.579], [5.797, 3.708, 21.877], [2.299, 2.333, 23.347], [8.084, 8.308, 17.414], [9.241, 3.257, 19.856], [6.097, 1.062, 15.211], [0.546, 6.295, 22.969], [7.552, 3.044, 17.657], [4.168, 7.191, 19.223], [9.296, -0.113, 23.393], [3.784, 8.781, 17.915], [7.549, 4.82, 21.586], [2.294, 3.706, 21.876], [4.049, 2.296, 21.39], [0.514, 3.427, 17.866], [0.675, 0.706, 17.618], [7.772, 3.237, 13.832], [9.186, 1.143, 15.9], [0.922, 5.312, 13.879], [8.661, 0.832, 12.116], [7.092, 1.772, 11.789], [3.772, 4.92, 14.645], [6.985, 7.628, 14.824], [0.507, 2.361, 16.088], [9.286, 8.712, 19.653], [0.661, 7.79, 16.103], [4.121, 3.19, 15.372], [3.512, 1.345, 14.649], [8.017, 7.106, 16.07], [4.763, 0.065, 14.672], [2.36, 8.221, 15.734], [2.33, 0.616, 13.562], [10.06, 9.241, 15.716], [6.929, 3.582, 12.343]]}, "run_times": ["melt and quench of 2 cells with the learned potential PET-MAD, 64 runs (164 atoms): 2,439 to 7,395 s each on 4 vCPUs (AMD EPYC, Intel Xeon).", "r²SCAN relaxation, 128 runs (164 atoms): 96 to 941 s each on 16 vCPUs (AMD EPYC, Intel Xeon).", "HSE06 single point, 4 runs (164 atoms): 360 to 808 s each on 16 vCPUs (AMD EPYC, Intel Xeon)."]}